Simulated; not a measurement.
{"formula": "MgZn4Te5", "space_group": "P3m1", "property": "band gap", "method": {"name": "HSE06, without phonons or spin–orbit coupling, but for the values that name the coupling", "program": "dft", "known_error": "In our tests on 150 semiconductors to which it gave 1 to 4 eV, HSE06 missed the measured gap by 0.3 eV on average, and was up to about 1 eV too narrow in ionic ones."}, "notes": ["The change that spin–orbit coupling makes to the gap is from HSE06 made self-consistent with it.", "HSE06's band edges weren't searched for again with the coupling, so its gap with that may really be narrower.", "In our tests on 16 gaps under 4 eV, HSE06 with the coupling was 0.2 eV narrower than measured on average, and it can be 1 eV narrower in an ionic crystal."], "caution": "The crystal's structure or ground state is in some doubt; see the notes after the results.", "structure": {"cell": {"a": 4.33, "c": 35.871}, "sites": [["Mg", "1a", 0, 0, 0], ["Mg", "1a", 0, 0, 0.206], ["Zn", "1a", 0, 0, 0.4065], ["Zn", "1a", 0, 0, 0.6025], ["Zn", "1a", 0, 0, 0.7985], ["Zn", "1b", "1/3", "2/3", 0.1025], ["Zn", "1b", "1/3", "2/3", 0.3086], ["Zn", "1b", "1/3", "2/3", 0.5045], ["Zn", "1b", "1/3", "2/3", 0.7005], ["Zn", "1b", "1/3", "2/3", 0.8964], ["Te", "1a", 0, 0, 0.0778], ["Te", "1a", 0, 0, 0.2838], ["Te", "1a", 0, 0, 0.4801], ["Te", "1a", 0, 0, 0.6761], ["Te", "1a", 0, 0, 0.8721], ["Te", "1b", "1/3", "2/3", 0.1759], ["Te", "1b", "1/3", "2/3", 0.3821], ["Te", "1b", "1/3", "2/3", 0.5781], ["Te", "1b", "1/3", "2/3", 0.7741], ["Te", "1b", "1/3", "2/3", 0.9699]], "relaxed_in": "r²SCAN+rVV10", "starting_structure": "a calculated one from the Alexandria database"}, "values": {"band_gap_eV": 2.29, "gap_type": "direct", "valence_top_at": "Γ", "conduction_bottom_at": "Γ", "least_direct_gap_eV": 2.29, "band_gap_with_spin_orbit_eV": 1.98, "least_direct_gap_with_spin_orbit_eV": 1.98}, "ground_state": {"method": "r²SCAN+rVV10", "program": "dft", "energy_above_hull_meV_per_atom": 17, "band_gap_eV": 1.83, "band_gap_with_spin_orbit_eV": 1.56, "magnetic_order": "none"}, "notes_on_the_results": {"notes": ["The remaining notes are on the crystal's structure and ground state.", "The ground state's band edges weren't searched for again with spin–orbit coupling, so its gap with that may be too wide."]}, "run_times": {"this_property": ["HSE06 single point with band energies (20 atoms, 27 k-points, bands at 1 k-point): 83 s on 16 vCPUs (AMD EPYC).", "HSE06 single point (20 atoms, 16 k-points): 27 s on 16 vCPUs (AMD EPYC).", "HSE06+SOC single point (20 atoms, 16 k-points): 2.8 min on 32 vCPUs (AMD EPYC).", "Together these used 2.0 vCPU-hours."]}}